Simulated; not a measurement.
{"material": "amorphous SiO₂/largely crystalline HfO₂ with an oxide layer of 75% Ba and 25% Rb", "family": "dipole layers between amorphous silica and largely crystalline hafnia", "design": {"dopant": "Ba", "codopant": "Rb", "share": 25}, "added_cations_1e14_per_cm2": {"Ba": 5.44, "Rb": 1.81}, "method": "Learned potentials made this structure. NEP89 quenched the two films, and PET-MAD relaxed them, and then, with every mass set to 25 u, melted the middle of the stack at 5000 K, held it at 3200 K for 4.5 ps, cooled it to 1400 K in 9 ps and then to 100 K, and relaxed it. r²SCAN at 500 eV (PAW, Γ point, dipole correction) then relaxed it for up to 12 steps, towards 0.12 eV/Å. Atoms tagged 0 stayed where the potentials put them, and those tagged 2 moved as one body. The undoped stacks' and crystalline oxides' values were calculated beforehand in the DFT code, with the same PAW files. A threshold shift is the vacuum step of a blank, which is the same stack with a layer of HfO₂, less this stack's.", "check_against_measurements": "This method missed its check: for six elements, differences between mean shifts were 0.32 V off, where 0.25 was allowed and predicting no change gives 0.44. That supports a large change's direction, and not its size. The other quantities are unchecked. No measured shift was compared for Ba. No measured shift was compared for Rb.", "limits": "There is no silicon channel, gate metal or fixed charge, and the layer was put at the interface by hand. The potentials have no explicit long-range electrostatics. PET-MAD's energies favour large dipoles more than r²SCAN's do, so it probably exaggerates differences between layers. The slab's free faces can set its gap. The melt's height is fixed by an assumed volume for each oxide, which the added thickness mostly repeats.", "note": "This is one small glass. Its step scatters from glass to glass by 0.6 to 1.2 V, depending on the layer, so only the mean of many is a prediction. A state's shares are as the DFT code divides it among the atoms, and another division would give other shares.", "zero_of_the_shifts": "The blank only adds HfO₂ to HfO₂, which should shift nothing, yet its vacuum step lies 0.26 ± 0.05 V from that of the stack with no layer, for an unknown cause. So the zero of these shifts is unsure by about that much, and those from the blank were mostly more negative than the measured ones.", "threshold_shift_of_all_cells_V": {"mean": -1.419, "standard_error": 0.091, "cells": 123, "mean_from_the_stack_with_no_layer": -1.155}, "r2SCAN": {"vacuum_step_hafnia_less_silica_eV": 0.535, "slab_gap_eV": 2.988, "highest_filled_state_shares": {"O": 0.95, "Si": 0.0, "Hf": 0.05, "Rb": 0.0, "Ba": 0.01}, "lowest_empty_state_shares": {"O": 0.61, "Si": 0.15, "Hf": 0.01, "Rb": 0.09, "Ba": 0.14}, "threshold_shift_V": -1.824, "largest_force_left_eV_per_angstrom": 0.61, "dopants": {"Ba": {"effective_coordination_number": 4.62, "oxygen_bond_angstrom": 2.645, "share_of_its_oxygens_on_Si": 0.43, "share_of_its_oxygens_on_Hf": 0.65}, "Rb": {"effective_coordination_number": 5.05, "oxygen_bond_angstrom": 2.975, "share_of_its_oxygens_on_Si": 0.55, "share_of_its_oxygens_on_Hf": 0.45}}, "Si_O_Si_bridges": 45, "oxygens_on_one_Si": 7, "O_O_bonds": 0}, "structure_from_the_learned_potentials": {"cell_angstrom": [10.5, 10.5, 30.0], "elements": "O O O Si O Si Si Si Si O O O Si O O Si O O Si O Si O O Si O Si O Si O Si O O O O O Si O O Si O Si O O O O O O Si O O O O O O O Si O Si Si Si Si O Si O O O O O Si O O O O Hf O Hf Hf O O O O O O O O O Hf Hf O O O Hf O Hf O O O O Hf O Hf O O O Hf O Hf Hf O O O O Hf Hf Hf O Hf Hf O Hf O O O Hf Hf Hf O O O Hf O Hf O O O O O O O O Hf O O O O O O Rb Ba O Ba Ba Ba O O Ba O Rb Ba", "tags": "101001111001011111000011000010001111110101010010000100011110101101010100221221221222211121211122222122112111212212211112111122121221112121111222111111111111111", "positions_angstrom": [[2.05, 4.42, 10.663], [8.64, 5.703, 7.674], [2.315, 9.847, 9.295], [5.654, 4.928, 6.864], [6.681, 10.021, 8.974], [6.107, 0.993, 9.197], [1.472, 4.076, 12.197], [4.839, 8.256, 11.876], [1.132, 4.574, 9.302], [6.353, 4.644, 8.311], [8.553, 8.902, 7.556], [10.47, 4.696, 12.277], [1.719, 0.686, 8.655], [8.304, 0.782, 12.166], [8.851, 6.158, 16.114], [9.339, 10.173, 11.527], [4.759, 0.914, 10.085], [0.408, 0.019, 11.912], [2.967, 1.622, 6.086], [2.766, 3.223, 5.775], [8.082, 9.222, 9.053], [2.188, 3.916, 8.144], [7.913, 7.829, 9.84], [1.549, 1.176, 11.559], [8.873, 7.211, 5.527], [7.969, 4.474, 8.521], [9.904, 9.843, 5.515], [2.728, 4.519, 6.729], [6.562, 6.348, 14.47], [0.227, 0.651, 6.056], [0.451, 7.987, 6.896], [4.494, 1.259, 5.593], [8.21, 3.376, 12.083], [1.704, 7.67, 10.603], [7.889, 4.672, 10.094], [2.717, 8.312, 9.585], [1.419, 1.571, 9.989], [8.853, 8.727, 12.134], [8.563, 2.838, 6.133], [1.228, 2.476, 12.432], [8.208, 5.837, 6.103], [7.191, 1.886, 10.02], [2.876, 1.287, 7.68], [5.835, 1.881, 12.246], [8.455, 3.114, 7.747], [5.592, 3.574, 5.999], [2.469, 4.788, 13.198], [9.53, 8.482, 6.342], [0.432, 0.506, 7.672], [6.58, 5.996, 6.056], [1.726, 0.815, 5.394], [4.228, 8.274, 10.314], [4.114, 5.325, 6.99], [0.811, 6.047, 8.683], [7.326, 1.817, 5.718], [7.31, 6.502, 15.881], [9.151, 10.122, 9.92], [4.68, 0.742, 11.675], [7.908, 7.512, 11.434], [1.43, 6.865, 7.431], [7.426, 2.056, 11.603], [1.761, 5.754, 6.28], [9.13, 4.611, 11.226], [10.171, 4.091, 9.865], [8.563, 4.352, 5.447], [6.323, 7.516, 11.807], [5.712, 1.647, 7.831], [5.228, 9.841, 12.246], [5.797, 2.002, 6.26], [8.708, 6.174, 11.792], [2.737, 7.598, 8.061], [9.898, 2.016, 5.752], [8.235, 3.141, 22.793], [9.709, 10.14, 24.177], [4.125, 3.288, 19.058], [9.71, 3.14, 24.177], [1.871, 8.39, 23.074], [6.792, 8.321, 21.022], [0.505, 4.888, 24.545], [2.984, 6.64, 22.79], [6.614, 2.951, 18.565], [5.706, 6.642, 22.596], [8.564, 1.391, 24.606], [3.312, 4.89, 24.604], [8.233, 6.643, 22.794], [4.315, 10.382, 18.776], [5.696, 3.031, 20.426], [3.08, 8.559, 19.16], [0.504, 8.391, 24.548], [9.742, 8.087, 19.934], [5.704, 10.14, 22.596], [5.579, 10.153, 20.56], [6.269, 5.013, 20.623], [0.313, 6.499, 20.529], [0.458, 3.139, 22.589], [5.753, 1.39, 24.553], [2.987, 3.14, 22.789], [8.564, 8.392, 24.606], [4.458, 3.139, 24.18], [6.954, 1.5, 20.878], [7.122, 1.391, 23.081], [3.311, 1.391, 24.603], [2.381, 8.218, 17.335], [3.098, 0.843, 12.054], [7.123, 4.891, 23.08], [1.811, 10.26, 19.13], [5.403, 6.968, 20.469], [0.137, 9.951, 20.294], [0.455, 10.139, 22.59], [7.024, 10.085, 19.241], [0.456, 6.641, 22.591], [8.565, 4.893, 24.605], [6.162, 9.49, 17.494], [7.12, 8.392, 23.083], [1.874, 4.888, 23.074], [1.632, 1.493, 21.022], [2.489, 4.884, 18.86], [2.905, 1.462, 19.538], [9.634, 4.866, 20.7], [4.455, 10.14, 24.18], [1.629, 8.278, 20.814], [7.135, 8.027, 16.5], [1.732, 4.8, 20.894], [5.233, 3.85, 17.247], [1.872, 1.39, 23.074], [9.709, 6.641, 24.177], [0.826, 5.993, 18.619], [5.753, 4.889, 24.55], [1.599, 2.952, 18.891], [4.456, 6.639, 24.18], [5.708, 3.139, 22.596], [8.296, 1.192, 18.881], [4.26, 8.627, 20.906], [5.006, 9.871, 15.927], [3.311, 8.39, 24.602], [4.398, 1.432, 20.86], [0.504, 1.391, 24.545], [9.611, 1.197, 20.653], [5.267, 7.935, 18.569], [9.74, 10.359, 18.5], [0.113, 3.032, 20.413], [2.983, 10.14, 22.79], [8.233, 10.141, 22.793], [5.752, 8.39, 24.555], [6.34, 5.468, 16.856], [3.558, 6.406, 19.633], [3.512, 4.89, 17.072], [4.506, 5.493, 10.01], [6.654, 0.823, 14.796], [7.479, 0.565, 17.012], [1.126, 7.184, 12.786], [8.361, 5.076, 18.545], [4.145, 7.294, 15.893], [9.386, 2.898, 18.783], [3.884, 7.556, 12.926], [10.184, 8.132, 17.287], [5.226, 2.908, 15.553], [2.722, 0.718, 16.116], [5.114, 4.608, 13.615]]}, "structure_after_r2SCAN": {"cell_angstrom": [10.5, 10.5, 30.0], "elements": "O O O Si O Si Si Si Si O O O Si O O Si O O Si O Si O O Si O Si O Si O Si O O O O O Si O O Si O Si O O O O O O Si O O O O O O O Si O Si Si Si Si O Si O O O O O Si O O O O Hf O Hf Hf O O O O O O O O O Hf Hf O O O Hf O Hf O O O O Hf O Hf O O O Hf O Hf Hf O O O O Hf Hf Hf O Hf Hf O Hf O O O Hf Hf Hf O O O Hf O Hf O O O O O O O O Hf O O O O O O Rb Ba O Ba Ba Ba O O Ba O Rb Ba", "tags": "101001111001011111000011000010001111110101010010000100011110101101010100221221221222211121211122222122112111212212211112111122121221112121111222111111111111111", "positions_angstrom": [[2.085, 4.448, 10.672], [8.64, 5.703, 7.674], [2.291, 9.829, 9.286], [5.654, 4.928, 6.864], [6.681, 10.021, 8.974], [6.113, 1.001, 9.202], [1.514, 4.154, 12.218], [4.891, 8.346, 11.821], [1.169, 4.593, 9.323], [6.353, 4.644, 8.311], [8.553, 8.902, 7.556], [10.473, 4.73, 12.284], [1.719, 0.686, 8.655], [8.385, 0.805, 12.124], [10.516, 7.656, 15.424], [9.414, 10.198, 11.48], [4.771, 0.995, 10.094], [0.463, 0.08, 11.887], [2.967, 1.622, 6.086], [2.766, 3.223, 5.775], [8.082, 9.222, 9.053], [2.188, 3.916, 8.144], [7.912, 7.842, 9.865], [1.599, 1.24, 11.554], [8.873, 7.211, 5.527], [7.969, 4.474, 8.521], [9.904, 9.843, 5.515], [2.728, 4.519, 6.729], [7.815, 7.739, 14.454], [0.227, 0.651, 6.056], [0.451, 7.987, 6.896], [4.494, 1.259, 5.593], [8.265, 3.364, 12.044], [1.744, 7.662, 10.696], [7.921, 4.679, 10.087], [2.702, 8.285, 9.621], [1.466, 1.605, 9.973], [8.994, 8.736, 12.056], [8.563, 2.838, 6.133], [1.25, 2.54, 12.42], [8.208, 5.837, 6.103], [7.209, 1.901, 10.004], [2.876, 1.287, 7.68], [5.898, 1.915, 12.259], [8.455, 3.114, 7.747], [5.592, 3.574, 5.999], [2.464, 4.864, 13.248], [9.53, 8.482, 6.342], [0.432, 0.506, 7.672], [6.58, 5.996, 6.056], [1.726, 0.815, 5.394], [4.262, 8.252, 10.296], [4.114, 5.325, 6.99], [0.811, 6.047, 8.683], [7.326, 1.817, 5.718], [8.929, 7.963, 15.632], [9.172, 10.142, 9.873], [4.732, 0.83, 11.694], [7.983, 7.557, 11.473], [1.43, 6.865, 7.431], [7.441, 2.034, 11.595], [1.761, 5.754, 6.28], [9.166, 4.629, 11.21], [10.204, 4.099, 9.876], [8.563, 4.352, 5.447], [6.378, 7.556, 11.871], [5.712, 1.647, 7.831], [5.298, 9.904, 12.161], [5.797, 2.002, 6.26], [8.638, 6.144, 11.834], [2.737, 7.598, 8.061], [9.898, 2.016, 5.752], [10.128, 4.812, 22.721], [11.602, 11.811, 24.106], [6.005, 5.036, 19.066], [11.604, 4.811, 24.106], [3.765, 10.061, 23.002], [8.671, 9.991, 20.924], [2.398, 6.559, 24.473], [4.878, 8.311, 22.718], [8.502, 4.522, 18.501], [7.599, 8.313, 22.524], [10.457, 3.062, 24.534], [5.206, 6.561, 24.532], [10.126, 8.314, 22.722], [6.181, 12.054, 18.731], [7.619, 4.685, 20.391], [4.958, 10.247, 19.122], [2.397, 10.062, 24.476], [11.624, 9.721, 19.828], [7.598, 11.811, 22.525], [7.474, 11.812, 20.479], [8.19, 6.678, 20.532], [2.174, 8.137, 20.465], [2.351, 4.81, 22.518], [7.646, 3.06, 24.481], [4.88, 4.811, 22.717], [10.457, 10.063, 24.534], [6.352, 4.81, 24.108], [8.861, 3.142, 20.812], [9.015, 3.062, 23.01], [5.205, 3.062, 24.531], [4.149, 9.94, 17.312], [3.142, 0.902, 12.062], [9.017, 6.562, 23.008], [3.713, 11.953, 19.116], [7.3, 8.624, 20.401], [2.04, 11.582, 20.234], [2.349, 11.81, 22.519], [8.891, 11.746, 19.116], [2.349, 8.312, 22.519], [10.458, 6.564, 24.533], [8.115, 11.077, 17.353], [9.013, 10.062, 23.011], [3.767, 6.559, 23.002], [3.523, 3.198, 20.956], [4.349, 6.567, 18.778], [4.813, 3.147, 19.499], [11.497, 6.506, 20.593], [6.349, 11.81, 24.109], [3.502, 9.939, 20.735], [8.906, 9.482, 16.33], [3.608, 6.488, 20.79], [7.072, 5.432, 17.294], [3.766, 3.061, 23.002], [11.602, 8.312, 24.105], [2.648, 7.623, 18.507], [7.646, 6.56, 24.478], [3.5, 4.623, 18.814], [6.35, 8.31, 24.108], [7.601, 4.81, 22.524], [10.22, 2.807, 18.8], [6.144, 10.283, 20.829], [6.928, 11.543, 15.864], [5.204, 10.061, 24.53], [6.305, 3.114, 20.8], [2.397, 3.062, 24.473], [11.501, 2.831, 20.556], [7.125, 9.605, 18.459], [11.674, 11.97, 18.416], [2.003, 4.672, 20.337], [4.877, 11.811, 22.718], [10.126, 11.812, 22.721], [7.645, 10.061, 24.483], [8.284, 6.945, 16.829], [5.444, 8.071, 19.516], [5.36, 6.536, 16.911], [4.671, 5.281, 10.368], [8.532, 2.735, 14.785], [9.504, 2.085, 16.869], [1.163, 7.232, 13.134], [10.313, 6.675, 18.381], [5.919, 9.084, 15.837], [11.288, 4.519, 18.677], [4.057, 7.715, 13.008], [11.991, 9.783, 17.202], [6.822, 4.349, 15.724], [4.462, 2.205, 16.232], [5.726, 5.987, 14.111]]}, "run_times": ["melt and quench of 2 cells with the learned potential PET-MAD, 64 runs (159 atoms): 1,761 to 6,635 s each on 4 vCPUs (AMD EPYC, Intel Xeon).", "r²SCAN relaxation, 123 runs (159 atoms): 126 to 4,817 s each on 16 vCPUs (AMD EPYC, Intel Xeon).", "HSE06 single point, 4 runs (159 atoms): 655 to 1,001 s each on 16 vCPUs (Intel Xeon)."]}